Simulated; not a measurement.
{"formula": "YZrCu2", "space_group": "P4/mmm", "property": "magnetic moments under pressure", "method": {"name": "r²SCAN, from cells of slightly less and more volume with the shape and atoms relaxed, at 0 K", "program": "dft", "known_error": "In our tests of r²SCAN on three strongly magnetic metals, the net moment's fall with pressure was within 12% of the measured one in two of them, but three times too small in YFe₂, and in 29 crystals whose d ln m/d ln V was 1 or more, another meta-GGA found no magnetic order in half, and typically differed by a factor of two in the rest."}, "caution": "The crystal's structure or ground state is in some doubt; see the notes after the results.", "structure": {"cell": {"a": 3.356, "c": 6.749}, "sites": [["Y", "1a", 0, 0, 0], ["Zr", "1b", 0, 0, 0.5], ["Cu", "2h", 0.5, 0.5, 0.2851]], "relaxed_in": "r²SCAN", "starting_structure": "a calculated one from the Alexandria database"}, "values": {"log_moment_slope_with_log_volume": -2.17, "hydrostatic_bulk_modulus_GPa": 94.8}, "ground_state": {"method": "r²SCAN", "program": "dft", "energy_above_hull_meV_per_atom": 53, "magnetic_order": "antiferromagnetic", "kind_of_order_is_decided_in_this_method": false}, "notes_on_the_results": {"notes": ["With 2% less and more volume (steps of 0.02 in ln V), and the shape and atoms relaxed, in the same magnetic order, the pressure changes by +1.97 and −1.82 GPa, which is a bulk modulus of 94.8 GPa. Each 1% of volume changes a by 0.34% and c by 0.31%.", "The integral of the spin density's size, which is 0.13 μB per atom, changes by +4.57% when squeezed and by −4.11% when stretched, so d ln m/d ln V is −2.17.", "The remaining notes are on the crystal's structure and ground state.", "The magnetic order is undecided, since the lowest states are too close to rank with confidence. DFT often gives a metal weak moments that the real one lacks, so this one's may not be real."]}, "run_times": {"this_property": ["r²SCAN relaxation in a fixed cell, 5 runs (8 atoms, 576 k-points, spin-polarised): from 21 s (1 step) to 45 s (3 steps) on 16 vCPUs (Intel Xeon), summing to 2.7 min."]}}